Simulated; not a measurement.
{"material": "amorphous Si₈₅Ge₉Al₆ oxide", "family": "silicate glasses and oxynitrides", "design": {"base": "Si", "second": "Ge", "second_percent": 9, "third": "Al", "third_percent": 6, "fourth": null, "fourth_percent": 0, "nitrogen": 0}, "nominal_atomic_percent": {"Al": 2.02, "Ge": 3.03, "O": 66.33, "Si": 28.62}, "method": "The learned potential PET-MAD-S 1.6 cooled 6 melts of about 100 atoms (starting temperature 4100 to 4500 K) at 90 to 99 K/ps, with its pressure corrected to DFT's, to 45% of their starting temperature, and then to 300 K in a few ps. r²SCAN+rVV10 then relaxed each glass's atoms and volume at 0 K. Springs kept the hot anions from pairing. So fast a quench leaves more disorder than a real glass has, and the composition may really crystallise or unmix. VASP then calculated the cells in r²SCAN+rVV10 at one k-point, without spin. A cell counts as relaxed if no force is over 0.15 eV/Å. A learned potential proposes how the ions follow a strain or a field, and directions in which it slides are pinned. That can leave one cell's modulus a fifth too high. The moduli are Voigt's averages, an upper bound. Neighbours are counted within 1.32 times the cation's usual distance to its three nearest anions, and their means are over the cations. The mean bond length averages each kind of bond's median. The formation energy is from the elements' crystals and molecules, whose runs had their own cutoff and k-meshes, with no correction. The electrons' responses are plain r²SCAN's. The spectrum is of independent electrons on a finer mesh, with the empty bands raised by HSE06's shift. Tauc's line is fitted where α is 30,000 to 100,000 per cm, and no gap is given where it ends well below the cells' lowest transitions. The index is at 633 nm, from ε∞ in a finite field, with that spectrum's dispersion.", "check_against_measurements": {"summary": "Against measurements on dense films and bulk glasses of oxides and oxynitrides, this method's mean error, and its root-mean-square error in a change, were: density 1% low and 5% (45 cases); Young's modulus 18% low and 21% (29 cases); index 1% high and 3% (34 cases); dielectric constant κ 3% low and 37% (76 cases); Tauc gap 13% low and 23% (31 cases, and 1 with no value). Over amorphous materials of all sorts, they were 1% high and 2% for 50 bond lengths, and 1% high and 13% for 53 coordination numbers. No formation energy or thermal conductivity was compared.", "properties": {"density": {"bar": "met", "least_change_taken_as_resolved": "12%"}, "Young's modulus": {"bar": "missed, with an error in a change of 21% (23% among films), against a bar of 11% and 64% for predicting no change", "least_change_taken_as_resolved": "26%"}, "refractive index": {"bar": "missed, with an error in a change of 4.1% among films, against a bar of 3.5% and 19% for predicting no change", "least_change_taken_as_resolved": "7%"}, "dielectric constant κ": {"bar": "missed, with an error in a change of 37% (45% among films), against a bar of 15% and 90% for predicting no change", "least_change_taken_as_resolved": "57%"}, "Tauc gap": {"bar": "missed, with an error in a change of 23%, against a bar of 9% and 39% for predicting no change", "least_change_taken_as_resolved": "26%"}, "mean bond length": {"bar": "missed, with an error in a change of 2.7% among films, against a bar of 2% and 22% for predicting no change", "least_change_taken_as_resolved": "4%"}, "mean coordination number": {"bar": "missed, with an error in a change of 13% (15% among films), against a bar of 10% and 69% for predicting no change", "least_change_taken_as_resolved": "17%"}}}, "density_g_per_cm3": {"mean": 2.379, "standard_error": 0.019, "cells": 6}, "youngs_modulus_gpa": {"mean": 64.559, "standard_error": 4.729, "cells": 6}, "refractive_index": {"mean": 1.483, "standard_error": 0.004, "cells": 4}, "static_dielectric_constant": {"mean": 4.02, "standard_error": 0.054, "cells": 4}, "tauc_gap_ev": {"mean": 6.63, "standard_error": 0.279, "cells": 4}, "mean_coordination": {"mean": 4.0, "standard_error": 0.008, "cells": 6}, "mean_bond_length_angstrom": {"mean": 1.638, "standard_error": 0.001, "cells": 6}, "formation_energy_ev_per_atom": {"mean": -2.863, "standard_error": 0.009, "cells": 6}, "reuss_lower_bound_on_youngs_modulus_gpa": 58.389, "neighbours": {"Al": {"O": {"number": 3.917, "median_distance_angstrom": 1.74}}, "Ge": {"O": {"number": 4.056, "median_distance_angstrom": 1.749}}, "O": {"Al": {"number": 0.118, "median_distance_angstrom": 1.74}, "Ge": {"number": 0.183, "median_distance_angstrom": 1.749}, "Si": {"number": 1.729, "median_distance_angstrom": 1.62}}, "Si": {"O": {"number": 4.0, "median_distance_angstrom": 1.62}}}, "spectrum": {"note": "Near and below the gap it includes the defect states that so fast a quench leaves.", "photon_energy_ev": [5.6, 6.1, 6.6, 7.1, 7.6, 8.1, 8.6, 9.1, 9.6], "epsilon_2": [0.001, 0.005, 0.022, 0.057, 0.112, 0.255, 0.387, 0.476, 0.569]}, "notes_on_the_results": {"remarks": ["HSE06's highest filled and lowest empty levels at Γ, which may be a defect's, lie 5.58, 6.20, 5.50, 6.89 eV apart in the cells. It puts the six levels on each side of the gap 1.23 eV further apart, on average, than r²SCAN does.", "Tauc's line is fitted to the cells' mean r²SCAN spectrum of independent electrons, raised by that much, where α is 30,000 to 100,000 cm⁻¹. α first reaches 10,000 cm⁻¹ at 6.85 eV and 100,000 cm⁻¹ at 8.65 eV.", "The cells' own indices are 1.494, 1.474, 1.480, 1.481, and those cells' mean density is 2.382 g/cm³."]}, "run_times": ["melt and quench on the learned potential PET-MAD-S 1.6 (with VASP's single points, to correct its pressure), 6 runs (98 to 101 atoms): 5,626 to 8,913 s each on 4 vCPUs (AMD EPYC).", "r²SCAN+rVV10 relaxation in VASP, 6 runs (98 to 101 atoms): 393 to 1,511 s each on 16 vCPUs (AMD EPYC, Intel Xeon).", "r²SCAN response to a field in VASP, 4 runs (98 to 101 atoms): 1,288 to 2,755 s each on 16 vCPUs (AMD EPYC).", "r²SCAN+rVV10 force constants in VASP, 4 runs (98 to 101 atoms): 992 to 1,789 s each on 16 vCPUs (AMD EPYC, Intel Xeon).", "r²SCAN+rVV10 elastic constants in VASP, 6 runs (98 to 101 atoms): 1,671 to 3,699 s each on 16 vCPUs (AMD EPYC, Intel Xeon).", "HSE06 levels in VASP, 4 runs (98 to 101 atoms): 184 to 210 s each on 16 vCPUs (AMD EPYC).", "r²SCAN optical spectrum in VASP, 4 runs (98 to 101 atoms): 548 to 1,084 s each on 16 vCPUs (AMD EPYC).", "r²SCAN response to a field in VASP (again, by damped steps, as the Born charges had missed their sum rule), 2 runs (101 atoms): 2,436 to 3,409 s each on 16 vCPUs (AMD EPYC)."]}